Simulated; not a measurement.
{"formula": "BaCoRuO6", "space_group": "P312", "property": "band gap and magnetic moments under pressure", "method": {"name": "r²SCAN+U (U = 2.3 eV on Co), from cells of slightly less and more volume with the shape and atoms relaxed, at 0 K", "program": "dft", "known_error": "In our tests of r²SCAN on nine mostly stiff crystals without moments, the gap's dE/d ln V was on average 1.0 eV from the measured one and its dE/dP 7 meV per GPa, though a soft crystal's error per GPa can be many times that, and those tests say nothing of a magnet's slopes."}, "notes": ["The remaining notes are on the crystal's structure and ground state.", "r²SCAN+U can choose the wrong magnetic order, or give one to a crystal that really has none."], "caution": "Some of these results are doubtful; see the notes after them.", "structure": {"cell": {"a": 5.057, "c": 5.642}, "sites": [["Ba", "1a", 0, 0, 0], ["Co", "1d", "1/3", "2/3", 0.5], ["Ru", "1f", "2/3", "1/3", 0.5], ["O", "6l", 0.0024, 0.3978, 0.6873]], "relaxed_in": "r²SCAN+U (U = 2.3 eV on Co)", "starting_structure": "a calculated one from the Alexandria database"}, "values": {"gap_slope_with_pressure_meV_per_GPa": -7.0, "gap_slope_with_log_volume_eV": 0.65, "least_direct_gap_slope_with_log_volume_eV": -0.24, "log_moment_slope_with_log_volume": 0.14, "hydrostatic_bulk_modulus_GPa": 93.0}, "ground_state": {"method": "r²SCAN+U", "program": "dft", "energy_above_hull_meV_per_atom": 45, "band_gap_eV": 0.43, "magnetic_order": "antiferromagnetic"}, "notes_on_the_results": {"notes": ["With 2% less and more volume (steps of 0.02 in ln V), and the shape and atoms relaxed, in the same magnetic order, the pressure changes by +1.92 and −1.80 GPa, which is a bulk modulus of 93.0 GPa. Each 1% of volume changes a by 0.18% and c by 0.64%.", "The r²SCAN+U gap changes by −13 meV when squeezed and by +13 meV when stretched, so dE/d ln V is 0.65 eV and dE/dP is −7.0 meV per GPa.", "The least direct gap changes by +6 meV when squeezed and by −4 meV when stretched, so its dE/d ln V is −0.24 eV and its dE/dP is 2.6 meV per GPa.", "The integral of the spin density's size, which is 0.15 μB per atom, changes by −0.32% when squeezed and by +0.24% when stretched, so d ln m/d ln V is 0.14.", "A slope of under 1 eV in the volume is within the method's error, so even its sign is unsure.", "The remaining notes are on the crystal's structure and ground state.", "The crystal has moments on Ru, which has no U, and in our tests on such compounds the gap in r²SCAN+U was typically a third of HSE06's.", "The ground state leaves out spin–orbit coupling, which is strong on Ru, and can change or remove the moments, and with them the order and any gap."]}, "run_times": {"this_property": ["r²SCAN+U relaxation in a fixed cell, 5 runs (18 atoms, 256 k-points, spin-polarised): from 20 s (1 step) to 38 s (4 steps) on 16 vCPUs (AMD EPYC), summing to 2.8 min.", "r²SCAN+U single point with band energies, 3 runs (18 atoms, 256 k-points, bands at 30 k-points, spin-polarised): 18 to 28 s each on 16 vCPUs (AMD EPYC), summing to 72 s.", "Together these used 63 vCPU-minutes."]}}